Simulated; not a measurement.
{"fragment": "SiH4", "formula": "SiH4", "covered_by": "F*, 21 in the cell, or 16.9 a nm²", "face": "tetragonal WSi₂(112)", "about": "Part of a network of reactions for the thermal atomic layer deposition of WSi2 on itself. The slab was cut from the crystal at rev-vdW-DF2's lattice (a = 3.226, c = 7.858 Å), and is 8.4 Å thick, with its lowest 57% of atoms held and Si outermost. In rev-vdW-DF2 it had the lowest surface energy of 19 endings of 9 low-index faces that aren't polar, each in its smallest cell, at chemical potentials midway between those of the film's equilibria with its two neighbouring solids. In rev-vdW-DF2's tests of this slab with Cl, CO and an adatom, a finer k-mesh than the energies' moved an energy of adsorption by up to 0.005 eV (0.3%), a wider cell (where the site was the same) by 0.04 eV (2.4%), and more held layers by 0.09 eV (5.5%), where the percentages are of those energies' mean size. Its outer atoms shift off their symmetric places, in patterns that lie within 0.02 eV a cell of one another. The film is taken to be this form of the crystal, though it may grow in another, or be amorphous.", "method": "Plane-wave PAW DFT in our DFT code. rev-vdW-DF2 made the structures and vibrations, from starts that learned potentials proposed, and r²SCAN+rVV10, optB88-vdW and RPBE are single points on those structures. optB88-vdW is close kin to rev-vdW-DF2, so their agreement shows little. RPBE has no dispersion, so it binds large fragments too weakly, to the slab and to each other. A star marks what is adsorbed. Energies are electronic, with no zero-point energy unless they say so. PET-MAD ran with D3 dispersion. The slab is W24Si60, with its lowest 48 atoms held, in a cell of 1.24 nm² by 27.5 Å, with a dipole correction. Its k-mesh is 2×2 shifted for structures and 3×3 for energies, which are extrapolated from a Gaussian smearing of 0.2 eV. Each energy had a search for lower electronic states. rev-vdW-DF2's also tested for a magnet, and the other methods have spin only where it found one. In a bond or a structure the slab's atoms are marked (s) and the layer's (l), and z is from the slab's highest atom under the layer alone. Atoms count as bonded within 1.22 times the sum of their covalent radii plus 0.1 Å, and hollows of different stacking aren't told apart. Wavenumbers are with the slab held still, so by the reduced mass the stretch of a bond to one of its atoms is too low, by up to about half where that atom is much the lighter. The layer is held still too, so the stretch of a heavy atom's bond to one of its light atoms can be several times too low. The layer's copies are spectators, and whatever the equation names is added to them. Every structure has that same count, which stay whole on the slab but are arranged anew, and its energy is taken against the layer alone, as its own search arranged it, which needn't be the lowest way. What is added can squeeze the spectators into the rest of a small cell, which can cost more than on a wide face at this coverage. Only a metal atom that is added, bare or in a complex, may bond to spectators, and not if one of its ligands is their like. Any other bond to one counts as another species, and so as another step. Whether such a layer would form, or last at a process's temperature, isn't tested here.", "the_layer_alone_in_rev-vdW-DF2": {"copies_by_their_bonds": {"F to 1 Si": 13, "F to 1 Si and 1 W": 4, "F to 2 Si": 4}, "it_rebuilds_the_face": "It moves atoms of the slab by up to about 1.4 Å."}, "known_errors": ["Against 9 binding energies of H, O and small molecules on Ru, Rh and Ir, derived from measurements, the mean absolute error was 0.33 eV (29% of the mean size) in rev-vdW-DF2, 0.49 (43%) in r²SCAN+rVV10, 0.33 (29%) in optB88-vdW and 0.29 (25%) in RPBE. In rev-vdW-DF2, all of them were too strong. RPBE's error is mostly that of NH₃ and two alkanes, which it binds too weakly or not at all. In rev-vdW-DF2, 7 differences between them of over 0.2 eV (0.61 on average) were 25% off, and 100% had the right sign. So rev-vdW-DF2 missed our pass mark (0.2 eV and 25%, with differences under 50% off and 85% right in sign). Trends between faces are barely tested. No measured case had a halogen, a precursor or a large ligand, or was on Mo or a compound.", "That check is of clean faces. Among spectators only two values were checked, water's binding among O on Ru and CO's barrier to burning among O on Rh (with 0.44 of a layer, against the measured 0.5), and the mean absolute error was 0.18 eV (20% of the mean size) in rev-vdW-DF2, 0.33 (37%) in r²SCAN+rVV10, 0.18 (21%) in optB88-vdW and 0.27 (30%) in RPBE. These are too few for a pass.", "A lower arrangement may exist. A fragment that is no step's reactant has seldom had such a start.", "Of 161 random states and tops on covered faces, a search twice as long from another seed found one lower by over 0.1 eV for 29 (18%), by 1.12 eV at most, and only a higher one for 25. It found one for 1 of the 2 that had none.", "In 14 random cases with no spin in the narrower cells, VASP's r²SCAN+rVV10 gave the saddles' heights over their two ends within 0.008 eV of this program's on average (1.0% of their mean size), and 0.04 eV at worst."], "search": "The learned potential PET-MAD relaxed 112 starts, and then 64 changes to the lowest. The starts brought the free molecule down onto the layer or into a hole in it, or took its poses from the clean face, so a lower form may lie behind a barrier. Some were set aside, as one of the slab's atoms left its site (25 starts). Another learned potential relaxed the lowest again. DFT relaxed 5 of the proposed structures.", "reaction": "SiH4(g) → SiH4*", "its_energy_eV": {"covered": {"rev-vdW-DF2": -0.22, "r²SCAN+rVV10": -0.22, "optB88-vdW": -0.3, "RPBE": 0.11, "range": "0.41 eV, 193% of their mean size (0.08 eV without RPBE)", "signs": "differ, but only by RPBE's"}, "clean": {"rev-vdW-DF2": -0.23, "r²SCAN+rVV10": -0.23, "optB88-vdW": -0.28, "RPBE": 0.1}}, "rise_from_the_clean_face_eV": {"rev-vdW-DF2": 0.02, "r²SCAN+rVV10": 0.0, "optB88-vdW": -0.02, "RPBE": 0.01, "range": "0.04 eV, of values near zero (0.04 eV without RPBE)", "signs": "too near zero to tell"}, "in_rev-vdW-DF2": {"bonded": "it lies clear of the slab", "bonded_on_the_clean_face": "no bond to the slab", "bonds_to_the_slab_Å": "none, and the nearest contact is 3.50 Å", "own_bonds_Å": {"Si1–H2": 1.49, "Si1–H3": 1.49, "Si1–H4": 1.49, "Si1–H5": 1.49}, "bader_charge_e": 0.03, "bader_charges_e": {"Si1": 2.63, "H2": -0.65, "H3": -0.65, "H4": -0.65, "H5": -0.65}, "work_function_eV": {"the_layer_alone": 6.75, "with_it": 6.65}, "wavenumbers_cm-1": "33 43 63 93 132 139 880 887 889 947 952 2172 2177 2187 2193", "to_the_nearest_spectators_Å": ["H5–F(l) 2.78", "H4–F(l) 2.91", "H5–F(l) 2.97"], "structure_Å": "Si1 0.00 0.00 3.11; H2 1.12 0.74 3.75; H3 -1.00 -0.41 4.13; H4 0.53 -1.21 2.42; H5 -0.66 0.88 2.10; F(l) -1.86 0.87 -0.40; F(l) -0.16 -3.76 1.20; F(l) 0.56 3.18 0.68"}, "notes_on_the_results": {"doubts": ["SiH4*, with the layer, moves an atom of the slab by about 1.42 Å, so it doesn't simply lie on the face as that was cut."]}, "run_times": ["a search for a fragment's layers with the learned potential PET-MAD (113 atoms): 4,293 s on 16 vCPUs (AMD EPYC).", "anneals by molecular dynamics, and relaxations with a learned potential, and not DFT (105 atoms): 107 s on one shared H100.", "relaxations with a learned potential, and not DFT, 2 runs (105 to 110 atoms): 2 to 3 s each on one shared H100.", "rev-vdW-DF2 relaxation of a slab in our DFT code, 9 runs (105 to 110 atoms): 83 to 476 s each on 16 vCPUs (AMD EPYC, Intel Xeon).", "rev-vdW-DF2 single point on a slab in our DFT code, with a search for lower electronic states, 4 runs (105 to 110 atoms): 25 to 336 s each on 16 vCPUs (AMD EPYC, Intel Xeon).", "a search for a fragment's poses with the learned potential PET-MAD (89 atoms): 140 s on 16 vCPUs (AMD EPYC).", "a search for a fragment's poses among spectators with the learned potential PET-MAD (110 atoms): 1,246 s on 16 vCPUs (Intel Xeon).", "r²SCAN+rVV10 single point on a slab in our DFT code, with a search for lower electronic states, 2 runs (105 to 110 atoms): 223 to 225 s each on 16 vCPUs (Intel Xeon).", "optB88-vdW single point on a slab in our DFT code, with a search for lower electronic states, 2 runs (105 to 110 atoms): 45 to 119 s each on 16 vCPUs (AMD EPYC, Intel Xeon).", "RPBE single point on a slab in our DFT code, with a search for lower electronic states, 2 runs (105 to 110 atoms): 35 to 44 s each on 16 vCPUs (AMD EPYC, Intel Xeon).", "rev-vdW-DF2 force constants of an adsorbate by finite differences in our DFT code (110 atoms): 585 s on 16 vCPUs (Intel Xeon)."]}